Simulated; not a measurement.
{"material": "amorphous Al₅₈Zr₄₂ oxide", "family": "optical oxide films and glasses", "design": {"base": "Zr", "second": "Al", "second_percent": 58, "third": null, "third_percent": 0, "fourth": null, "fourth_percent": 0}, "nominal_atomic_percent": {"Al": 21.4, "O": 63.1, "Zr": 15.5}, "method": "One cell of this glass, which learned potentials quenched from the melt and DFT then relaxed. One cell's values scatter about the glass's. Springs kept the hot anions from pairing. So fast a quench leaves more disorder than a real glass has, and the composition may really crystallise or unmix. VASP then calculated the cells in r²SCAN+rVV10 at one k-point, without spin. A cell counts as relaxed if no force is over 0.15 eV/Å. A learned potential proposes how the ions follow a strain or a field, and directions in which it slides are pinned. That can leave one cell's modulus a fifth too high. The moduli are Voigt's averages, an upper bound. Neighbours are counted within 1.32 times the cation's usual distance to its three nearest anions, and their means are over the cations. The mean bond length averages each kind of bond's median. The formation energy is from the elements' crystals and molecules, whose runs had their own cutoff and k-meshes, with no correction. The electrons' responses are plain r²SCAN's. The spectrum is of independent electrons on a finer mesh, with the empty bands raised by HSE06's shift. Tauc's line is fitted where α is 30,000 to 200,000 per cm, and no gap is given where it ends well below the cells' lowest transitions. The index is at 633 nm, from ε∞ in a finite field, with that spectrum's dispersion.", "check_against_measurements": {"summary": "Against measurements on dense films and bulk glasses of oxides and oxynitrides, this method's mean error, and its root-mean-square error in a change, were: density 1% low and 5% (45 cases); Young's modulus 18% low and 21% (29 cases); index 1% high and 3% (34 cases); dielectric constant κ 3% low and 37% (76 cases); Tauc gap 13% low and 23% (31 cases, and 1 with no value). Over amorphous materials of all sorts, they were 1% high and 2% for 50 bond lengths, and 1% high and 13% for 53 coordination numbers. No formation energy or thermal conductivity was compared.", "properties": {"density": {"bar": "met", "least_change_taken_as_resolved": "12%"}, "Young's modulus": {"bar": "missed, with an error in a change of 21% (23% among films), against a bar of 11% and 64% for predicting no change", "least_change_taken_as_resolved": "26%"}, "refractive index": {"bar": "missed, with an error in a change of 4.1% among films, against a bar of 3.5% and 19% for predicting no change", "least_change_taken_as_resolved": "7%"}, "dielectric constant κ": {"bar": "missed, with an error in a change of 37% (45% among films), against a bar of 15% and 90% for predicting no change", "least_change_taken_as_resolved": "57%"}, "Tauc gap": {"bar": "missed, with an error in a change of 23%, against a bar of 9% and 39% for predicting no change", "least_change_taken_as_resolved": "26%"}, "mean bond length": {"bar": "missed, with an error in a change of 2.7% among films, against a bar of 2% and 22% for predicting no change", "least_change_taken_as_resolved": "4%"}, "mean coordination number": {"bar": "missed, with an error in a change of 13% (15% among films), against a bar of 10% and 69% for predicting no change", "least_change_taken_as_resolved": "17%"}}}, "known_limit": "In the comparison with measurements, five of nine films with much La or Zr had a calculated κ of 1.6 to 1.8 times the measured one, though two of LaLuO₃ had a third too little. So a rise in κ that comes from adding either may not be real.", "atoms_in_the_cell": {"Al": 22, "O": 65, "Zr": 16}, "density_g_per_cm3": 4.409, "youngs_modulus_gpa": 158.416, "mean_coordination": 5.526, "mean_bond_length_angstrom": 1.972, "formation_energy_ev_per_atom": -3.405, "static_dielectric_constant": 15.685, "refractive_index": 1.947, "tauc_gap_ev": 5.282, "bulk_modulus_gpa": 133.067, "shear_modulus_gpa": 60.855, "electronic_dielectric_constant": 3.695, "hse06_gap_between_levels_at_gamma_ev": 5.24, "failures": [], "structure_from_the_learned_potential": {"cubic_cell_side_angstrom": 10.523, "positions_angstrom": {"Al": [[1.848, 8.874, 2.163], [0.257, 1.055, 1.58], [9.486, 3.619, 9.469], [5.005, 8.864, 7.771], [4.427, 8.024, 2.372], [2.028, 1.917, 10.298], [1.028, 2.654, 4.143], [1.419, 3.095, 7.375], [8.849, 3.884, 6.694], [3.963, 5.704, 7.718], [6.622, 4.139, 9.211], [7.326, 9.054, 9.281], [2.132, 8.607, 8.525], [8.483, 9.537, 0.983], [0.387, 5.997, 3.469], [3.688, 5.24, 1.764], [10.088, 0.511, 8.939], [0.813, 3.827, 1.718], [10.006, 8.653, 3.367], [1.249, 6.391, 6.625], [5.036, 6.776, 10.057], [6.899, 6.277, 7.794]], "O": [[6.416, 9.886, 8.041], [0.572, 10.036, 2.483], [0.706, 7.562, 2.526], [8.02, 2.396, 6.282], [10.248, 3.835, 7.832], [1.349, 7.362, 9.558], [3.186, 9.101, 1.05], [1.594, 6.35, 4.923], [2.092, 5.096, 1.056], [9.055, 0.053, 7.347], [9.876, 5.703, 9.776], [3.813, 5.696, 3.466], [5.605, 9.233, 1.989], [7.761, 4.657, 7.907], [9.001, 0.713, 1.386], [8.003, 3.934, 0.037], [7.225, 2.688, 2.541], [2.455, 7.649, 7.04], [4.543, 9.245, 6.092], [1.205, 3.61, 5.655], [8.94, 1.887, 9.435], [10.08, 9.086, 5.086], [7.313, 9.033, 5.575], [7.035, 5.712, 2.631], [8.368, 9.085, 2.734], [5.077, 4.32, 8.102], [2.129, 5.13, 7.511], [0.606, 9.385, 8.163], [5.259, 7.061, 7.807], [0.791, 1.428, 7.734], [3.665, 9.347, 8.804], [5.369, 7.684, 3.994], [3.035, 8.504, 3.414], [9.154, 9.562, 9.736], [0.374, 3.556, 10.512], [3.567, 6.01, 9.438], [8.529, 7.694, 0.475], [5.718, 8.385, 9.908], [5.518, 1.239, 1.242], [4.516, 3.762, 1.554], [9.988, 5.17, 2.067], [5.03, 0.567, 3.964], [10.306, 2.534, 2.725], [9.024, 4.225, 4.965], [2.376, 3.218, 9.069], [10.18, 6.855, 7.138], [1.807, 2.18, 1.517], [6.509, 5.832, 9.769], [2.906, 2.312, 4.091], [5.297, 1.298, 6.882], [3.168, 2.602, 6.69], [7.967, 7.678, 8.165], [4.551, 6.688, 1.238], [3.634, 1.186, 9.885], [4.15, 5.841, 5.902], [7.567, 0.726, 4.463], [7.043, 10.264, 0.097], [0.728, 0.689, 10.351], [2.224, 10.216, 5.583], [7.124, 6.252, 5.941], [10.406, 1.48, 4.901], [5.218, 3.767, 4.48], [6.196, 2.448, 9.432], [1.422, 4.364, 3.376], [9.44, 6.907, 4.115]], "Zr": [[9.887, 7.663, 9.159], [5.976, 5.667, 4.293], [7.31, 0.54, 6.545], [7.454, 1.813, 0.543], [4.758, 10.113, 0.21], [8.616, 2.459, 4.116], [5.136, 2.429, 2.817], [3.492, 7.778, 5.204], [8.739, 7.625, 5.827], [3.03, 4.343, 4.892], [0.371, 0.049, 6.245], [4.387, 2.394, 8.38], [1.541, 5.229, 9.677], [3.783, 0.896, 5.512], [6.581, 9.605, 3.747], [8.338, 5.743, 1.111]]}}, "structure_relaxed_by_dft": {"cubic_cell_side_angstrom": 10.522, "positions_angstrom": {"Al": [[1.84, 8.864, 2.155], [0.26, 1.056, 1.585], [9.481, 3.65, 9.464], [5.011, 8.862, 7.757], [4.422, 8.029, 2.371], [2.022, 1.922, 10.293], [1.028, 2.658, 4.139], [1.418, 3.093, 7.371], [8.855, 3.888, 6.689], [3.967, 5.709, 7.71], [6.626, 4.133, 9.216], [7.326, 9.05, 9.289], [2.135, 8.605, 8.524], [8.493, 9.537, 0.988], [0.373, 5.986, 3.474], [3.689, 5.24, 1.763], [10.082, 0.52, 8.937], [0.81, 3.832, 1.714], [9.995, 8.636, 3.369], [1.244, 6.384, 6.62], [5.037, 6.775, 10.063], [6.898, 6.27, 7.799]], "O": [[6.418, 9.882, 8.047], [0.561, 10.025, 2.479], [0.701, 7.553, 2.526], [8.017, 2.403, 6.281], [10.257, 3.843, 7.826], [1.351, 7.361, 9.559], [3.185, 9.1, 1.046], [1.589, 6.351, 4.918], [2.092, 5.1, 1.057], [9.054, 0.056, 7.345], [9.869, 5.691, 9.773], [3.815, 5.674, 3.466], [5.599, 9.239, 1.994], [7.779, 4.653, 7.922], [9.003, 0.715, 1.385], [7.997, 3.932, 0.046], [7.224, 2.688, 2.537], [2.459, 7.635, 7.049], [4.548, 9.249, 6.083], [1.204, 3.606, 5.655], [8.944, 1.905, 9.429], [10.063, 9.094, 5.086], [7.3, 9.026, 5.581], [7.039, 5.712, 2.635], [8.362, 9.08, 2.734], [5.089, 4.328, 8.097], [2.142, 5.128, 7.496], [0.606, 9.38, 8.159], [5.262, 7.064, 7.809], [0.782, 1.431, 7.735], [3.671, 9.346, 8.791], [5.361, 7.676, 3.988], [3.024, 8.493, 3.409], [9.153, 9.57, 9.728], [0.379, 3.554, 10.503], [3.571, 6.009, 9.436], [8.536, 7.699, 0.474], [5.724, 8.377, 9.916], [5.517, 1.242, 1.241], [4.531, 3.772, 1.532], [9.984, 5.168, 2.061], [5.032, 0.576, 3.961], [10.301, 2.532, 2.719], [9.036, 4.224, 4.955], [2.38, 3.225, 9.065], [10.182, 6.856, 7.145], [1.811, 2.188, 1.516], [6.512, 5.83, 9.772], [2.905, 2.308, 4.091], [5.298, 1.299, 6.879], [3.16, 2.589, 6.696], [7.964, 7.677, 8.17], [4.545, 6.691, 1.241], [3.629, 1.191, 9.882], [4.158, 5.844, 5.897], [7.569, 0.725, 4.466], [7.043, 10.259, 0.108], [0.722, 0.699, 10.349], [2.224, 10.197, 5.591], [7.13, 6.24, 5.95], [10.413, 1.48, 4.896], [5.219, 3.758, 4.48], [6.191, 2.445, 9.434], [1.416, 4.362, 3.378], [9.437, 6.909, 4.128]], "Zr": [[9.887, 7.664, 9.166], [5.976, 5.662, 4.302], [7.302, 0.541, 6.547], [7.461, 1.818, 0.544], [4.765, 10.111, 0.206], [8.612, 2.457, 4.11], [5.131, 2.43, 2.806], [3.48, 7.784, 5.205], [8.733, 7.633, 5.849], [3.029, 4.342, 4.895], [0.369, 0.047, 6.245], [4.39, 2.401, 8.38], [1.549, 5.224, 9.673], [3.78, 0.893, 5.509], [6.572, 9.605, 3.745], [8.327, 5.747, 1.111]]}}, "run_times": ["melt and quench on the learned potential PET-MAD-S 1.6 (with VASP's single points, to correct its pressure), 6 runs (100 to 103 atoms): 4,070 to 10,480 s each on 4 vCPUs (AMD EPYC, Intel Xeon).", "r²SCAN+rVV10 relaxation in VASP, 6 runs (100 to 103 atoms): 272 to 569 s each on 16 vCPUs (AMD EPYC).", "r²SCAN response to a field in VASP, 4 runs (103 atoms): 1,199 to 1,817 s each on 16 vCPUs (AMD EPYC).", "r²SCAN+rVV10 force constants in VASP, 4 runs (103 atoms): 474 to 586 s each on 16 vCPUs (AMD EPYC, Intel Xeon).", "r²SCAN+rVV10 elastic constants in VASP, 5 runs (100 to 103 atoms): 753 to 1,162 s each on 16 vCPUs (AMD EPYC, Intel Xeon).", "HSE06 levels in VASP, 4 runs (103 atoms): 171 to 226 s each on 16 vCPUs (AMD EPYC, Intel Xeon).", "r²SCAN optical spectrum in VASP, 4 runs (103 atoms): 536 to 667 s each on 16 vCPUs (AMD EPYC).", "r²SCAN+rVV10 elastic constants in VASP, with no result: 850 s on 16 vCPUs (AMD EPYC)."]}